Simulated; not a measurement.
{"title": "Selective deposition: binding and first reactions of SiMe₃(NMe₂) [(dimethylamino)trimethylsilane] on Si(110), with one H on each top Si atom", "notation": "A star marks what is bound to the surface. Me is methyl and NMe₂ is dimethylamido.", "series": [{"series": "Selective deposition: SiMe₃(NMe₂) [(dimethylamino)trimethylsilane] on each surface", "what_changes": "the surface"}, {"series": "Selective deposition: each inhibitor on Si(110), with one H on each top Si atom", "what_changes": "the inhibitor"}], "method": {"slab": "The slab was cut from the bulk crystal, with 5 atomic layers and an H-capped back. The lowest layer and its H are held. For this record DFT relaxed all but the 24 held atoms of the slab's 84 (Si₆₀H₂₄), in a periodic cell of 11.53 by 10.87 Å at 90° (1.25 nm²) that is 30 Å high.", "dft": "Plane-wave PAW DFT, with a cutoff of 510 eV (around which the plane waves fade out), a 2×2 mesh of k-points shifted from Γ by 0.5 and 0.5 of a step, Gaussian smearing of 0.01 eV and a dipole correction. Each gas is one molecule in a box, at the same cutoff. Structures were converged on r²SCAN+rVV10's own forces, to 0.03 eV/Å unless a doubt says otherwise, by our optimiser, in which a learned potential only chooses the next point. Each energy is then a single point with a search for lower electronic states, magnetic ones included. The values in HSE06-D3(BJ), optB88-vdW, rev-vdW-DF2 and ωB97M-V are such single points on r²SCAN+rVV10's structures, and not those methods' own minima or saddles.", "search_for_poses": "Poses of the whole molecule were proposed by the learned potential PET-MAD-S 1.6.0 and another learned potential, from 240 starts and by brief heating. DFT relaxed 6 of the lowest. The bound state is the lowest that stayed whole, of those and of the reactions' own starts, and a lower one may exist.", "search_for_reactions": "The sorts of reaction were chosen by rule, from the molecule's groups and the face's sites. Each was searched with the potential PET-MAD (PET-MAD-S 1.6, learned from r²SCAN without spin), with D3(BJ) added, from many docked starts at a few sites of each kind and from the lowest poses, by climbing from half-made bonds and by driving them. A second search with a learned potential proposed further paths. DFT followed the likeliest paths of the likeliest sorts, going by their tops and by how firmly their products are held. A product is its own path's, and a lower one may lie at another site. A saddle has a negative curvature in DFT, and was followed down on both sides. No barrier was searched for between the gas, the bound state and a path's own start. A lower path, or another reaction altogether, may exist.", "warnings": "The optimiser's points go through the program's interface for dynamics, which can warn of a trajectory's energy whenever the search jumps to an unrelated structure. A real change of electronic state at a given structure shows against its single point, and is then listed as a doubt.", "states": "All of these are r²SCAN+rVV10's, unless a key names another method. An atom's number is its place in the cell, and a bonded neighbour is any atom within about 1.3 times the sum of the covalent radii, which at a saddle can be a mere contact. Energies count from the surface before the step, with any arriving gas far away. An imaginary wavenumber is from DFT's curvature along a direction that the optimiser's model gave, so its size is a lower limit. Bader's charges are left out where their basins were doubtful, and on a slab with covalent bonds between like atoms, where their signs can mislead. Löwdin's are on another scale, and are too positive by the electrons that their orbitals miss, as their mean shows. A slab's gap and edges are those of the whole thin slab at its k-points, surface states and underside included, so they aren't the material's own. Those points omit Γ, so they can overstate even the slab's gap, and serve only to compare states. Where a molecule has no bound empty level, its LUMO is a state of its box. The dipole is the whole cell's, and is positive where its positive end is on top. Lists of vibrations hold the other atoms still, and so can give a smaller imaginary one. Positions are those of the molecule and the atoms that hold it, with the vacuum along +z."}, "known_errors": ["This method's transition states missed our check against measurements: r²SCAN+rVV10 put 18 of 19, mostly of small molecules on silicon and metals, lower against the gas than experiments do, and was off by 0.38 eV on average (76% of their mean size, or 3.7 decades in a rate at 250 °C), and rev-vdW-DF2 by 0.30 eV (59%). A second check judged r²SCAN+rVV10's mean errors by pass marks that we fixed beforehand. Its measurements are mostly of small molecules, and its desorptions mostly of weakly bound ones, near 200 K. The 55 free-energy barriers to desorption from metals were 22% off, mostly too high, which passes, but is no better than guessing one value for all (rev-vdW-DF2 was 30% off, mostly too low, and misses). Without Au and Ag r²SCAN+rVV10's error is 32%, which would miss. The 31 on bare oxides and graphite were 18% off, which passes (rev-vdW-DF2 was 29% off, and misses). The 20 prefactors of desorption were 1.5 decades off, mostly too high, which only just passes, but is no better than guessing one value for all. The 16 free-energy barriers to a first reaction on metals were 26% off, mostly too low, which misses (rev-vdW-DF2 was 26% off, mostly too low, and misses). The 14 free-energy barriers to a layer's decomposition on metals were 51% off, mostly too high, which misses, and is no better than guessing one value for all (rev-vdW-DF2 was 50% off, and misses). The worst was four times too high, in a perfect layer that left its fragments no free site, and 3 more layers gave no value. The 10 chances that a precursor reacts at a collision were 4.2 decades off, too high in 8, which misses, and is no better than guessing one value for all (rev-vdW-DF2 was 4.0 decades off, too high in 8, and misses). About half of those references are our estimates from the dose that saturates a face, whereas the calculation is for its best site. The 12 chances that H₂ or CH₄ reacts at a collision with a metal were 1.6 decades off, too high in 12, which passes (rev-vdW-DF2 was 1.0 decades off, too high in 10, and passes). The 43 full layers' densities were 27% off, which misses. On metals the outcome was right for 42 of 43 molecules that react on heating, and 18 of 27 that leave whole, which misses. Another 5 of its slowest cases hadn't ended. No rate was checked for a precursor of Mo, Ru or Hf, on a native oxide, or for any precursor on a layer.", "In r²SCAN+rVV10, 39 bound states moved by 0.02 eV on average (1% of the binding), and by 0.2 eV at most. The tops of 34 fastest reactions moved by 0.11 eV (11% of the barrier): four were lower by 0.1 to 0.5 eV, and three were higher, the worst by 0.8 and 1.2 eV. Once a slower reaction's top fell by 0.5 eV, which made it the fastest. Both searches share their potentials and their rules for sites, so they can miss the same path.", "Outside the rates, energies are electronic ones, extrapolated to no smearing, with no zero-point, thermal or entropy terms and no spin–orbit coupling. They hold for this slab and coverage, and the slab's size wasn't varied for this case.", "The face is one ideal slab, without steps, defects or impurities other than any that its description names, and it carries one such molecule in each cell.", "These are calculated steps on ideal slabs, and no forecast of whether or where a film grows, even where the methods agree. A rule that we built on such steps called 22 of 50 published cases of selective deposition rightly (44%), where always saying “no selectivity” gets 25."], "binding": {"value": {"quantity": "adsorption energy, which is negative where it binds. With its sign turned it's the barrier to desorption, if none lies in the way of adsorption", "eV": {"r²SCAN+rVV10": -0.42, "HSE06-D3(BJ)": -0.53, "optB88-vdW": -0.6, "rev-vdW-DF2": -0.44, "ωB97M-V": -0.53}, "agreement": "The slab's 5 methods with dispersion agree on the sign, and span 0.18 eV, or 43% of r²SCAN+rVV10's value."}, "relaxed_poses_above_the_lowest_in_r²SCAN+rVV10_eV": "0.00, 0.01, 0.01, 0.02, 0.02, 0.02. These are the relaxations' own energies, before any search for a lower magnetic state.", "held_by": "no bond or hydrogen bond, going by distances", "shortest_distances_Å": {"its H to the face's H": 2.29}, "states": {"the surface alone": {"bonded_neighbours_Å": {"Si54": "H78 1.50, Si55 2.34, Si59 2.34, Si43 2.35", "H80": "Si56 1.50"}, "loewdin_charges_e": {"Si54": 0.14, "H80": -0.05, "mean of all atoms": 0.04}, "gap_eV": {"r²SCAN+rVV10": 2.07, "HSE06-D3(BJ)": 2.5}, "band_edges_from_the_vacuum_eV": {"r²SCAN+rVV10": {"highest_filled": -5.3, "lowest_empty": -3.23}, "HSE06-D3(BJ)": {"highest_filled": -5.52, "lowest_empty": -3.02}}, "dipole_e_Å": 0.0}, "the free molecule": {"bonded_neighbours_Å": {"Si85": "N99 1.73, C86 1.87, C90 1.87, C94 1.88", "H89": "C86 1.09", "H97": "C94 1.09"}, "loewdin_charges_e": {"Si85": 1.33, "H89": 0.2, "H97": 0.2, "mean of all atoms": 0.03}, "homo_lumo_gap_eV": {"r²SCAN+rVV10": 4.76, "HSE06-D3(BJ)": 5.12}}, "the bound molecule": {"bonded_neighbours_Å": {"Si54": "H78 1.49, Si59 2.34, Si55 2.35, Si43 2.35", "H80": "Si56 1.49", "Si85": "N99 1.74, C86 1.87, C94 1.87, C90 1.88", "H89": "C86 1.09", "H97": "C94 1.09"}, "loewdin_charges_e": {"Si54": 0.13, "H80": -0.06, "Si85": 1.32, "H89": 0.19, "H97": 0.19, "mean of all atoms": 0.04}, "gap_eV": {"r²SCAN+rVV10": 2.0, "HSE06-D3(BJ)": 2.5}, "dipole_e_Å": 0.12}}, "vibrations": {"method": "r²SCAN+rVV10, harmonic, with imaginary wavenumbers written as negative", "moving_atoms": "C5H15NSi", "zero_point_energy_less_the_reactants_eV": 0.01, "wavenumbers_per_cm": [3108, 3105, 3096, 3095, 3092, 3090, 3088, 3087, 3019, 3017, 3011, 3005, 3000, 2922, 2917, 1513, 1494, 1479, 1469, 1467, 1456, 1454, 1449, 1445, 1441, 1438, 1428, 1290, 1270, 1264, 1263, 1179, 1162, 1113, 1079, 987, 860, 847, 846, 763, 745, 687, 678, 672, 662, 584, 376, 332, 325, 244, 236, 231, 209, 198, 187, 162, 153, 131, 121, 91, 61, 51, 41, 33, 20, 13]}, "positions_Å": "Si43 1.92 -2.71 12.97; Si54 1.92 -1.34 14.88; Si55 3.85 0.00 14.89; Si56 3.84 -5.45 14.87; Si59 0.00 0.00 14.88; H78 1.90 -2.23 16.08; H80 3.85 -4.58 16.09; Si85 3.78 -1.04 19.27; C86 3.67 -2.81 18.67; H87 4.46 -3.44 19.07; H88 2.71 -3.25 18.96; H89 3.73 -2.85 17.58; C90 3.88 -1.05 21.14; H91 3.00 -1.51 21.59; H92 3.95 -0.03 21.54; H93 4.76 -1.60 21.49; C94 2.27 -0.07 18.75; H95 2.23 0.91 19.23; H96 1.37 -0.61 19.05; H97 2.23 0.08 17.67; C98 6.47 -0.99 18.74; N99 5.20 -0.32 18.55; C100 5.35 1.12 18.59; H101 6.35 -2.07 18.66; H102 6.93 -0.77 19.71; H103 7.18 -0.68 17.96; H104 6.05 1.45 17.81; H105 5.74 1.49 19.55; H106 4.40 1.62 18.39"}, "reactions": [{"sort": "exchange of its NMe₂ with the face's Si–H", "equation": "Si–H* + SiMe₃(NMe₂) → Si–SiMe₃* + HNMe₂", "reacting_bonds": {"where_the_path's_search_began": "at a SiH bonded to three Si, with that group's own hydrogen", "bonds_to_form": ["H76–N99", "Si85–Si52"], "bonds_to_break": ["Si52–H76"], "bonds_free_to_break_or_stay": ["Si85–N99"]}, "outcome": "One saddle was found on the path.", "doubts": ["Some of these results are doubtful; see the notes after them."], "clusters": "A value “on a cluster” is the slab's in ωB97M-V, plus the named method's less ωB97M-V's on C5H25NSi5, which is cut from each structure around the reacting atoms, with H on its 7 cut bonds. A gas is its own cluster. Those runs are the DFT code's, all-electron and scalar-relativistic, with the functionals in x2c-TZVPPall with added diffuse functions, and with no counterpoise correction. CCSD(T) is on restricted Hartree–Fock orbitals, with a frozen core and frozen natural orbitals, in x2c-TZVPPall, and MP2 adds the step to x2c-QZVPPall with diffuse functions, without extrapolating. Whatever the cluster leaves out, such as most of a molecule's binding by dispersion, stays the hybrid's. As a test of the cut, the change from r²SCAN+rVV10 to ωB97M-V in the reaction energy differs by 0.09 eV between cluster and slab, or 25% of that value.", "values": [{"quantity": "barrier, from the bound molecule to the highest saddle", "eV": {"r²SCAN+rVV10": 1.63, "HSE06-D3(BJ)": 1.56, "optB88-vdW": 1.65, "rev-vdW-DF2": 1.57, "ωB97M-V": 1.76}, "agreement": "The slab's 5 methods with dispersion span 0.20 eV, or 12% of r²SCAN+rVV10's value."}, {"quantity": "energy of the highest saddle, from the reactants apart", "eV": {"r²SCAN+rVV10": 1.21, "CCSD(T) on a cluster": 1.21, "HSE06-D3(BJ)": 1.04, "optB88-vdW": 1.05, "rev-vdW-DF2": 1.13, "ωB97M-V": 1.24}, "agreement": "The slab's 5 methods with dispersion agree on the sign, and span 0.20 eV, or 17% of r²SCAN+rVV10's value."}, {"quantity": "reaction energy with all the products on the surface, from the reactants apart", "eV": {"r²SCAN+rVV10": 0.04, "CCSD(T) on a cluster": -0.03, "HSE06-D3(BJ)": -0.22, "optB88-vdW": -0.14, "rev-vdW-DF2": 0.0, "ωB97M-V": 0.01}, "agreement": "The slab's 5 methods with dispersion disagree on the sign, and span 0.26 eV, about a value near zero. CCSD(T) on a cluster has the opposite sign to r²SCAN+rVV10."}, {"quantity": "reaction energy with the by-product in the gas, from the reactants apart", "eV": {"r²SCAN+rVV10": 0.37, "CCSD(T) on a cluster": 0.33, "HSE06-D3(BJ)": 0.13, "optB88-vdW": 0.29, "rev-vdW-DF2": 0.32, "ωB97M-V": 0.37}, "agreement": "The slab's 5 methods with dispersion agree on the sign, and span 0.24 eV, or 65% of r²SCAN+rVV10's value."}, {"quantity": "desorption energy of the by-product, which includes the surface's relaxation afterwards, with no barrier searched for", "eV": {"r²SCAN+rVV10": 0.33, "CCSD(T) on a cluster": 0.37, "HSE06-D3(BJ)": 0.35, "optB88-vdW": 0.43, "rev-vdW-DF2": 0.32, "ωB97M-V": 0.36}, "agreement": "The slab's 5 methods with dispersion agree on the sign, and span 0.11 eV, or 33% of r²SCAN+rVV10's value."}], "notes": ["Where two minima follow each other on the path, the saddle between them wasn't located. They can differ in conformation or in bonding.", "HSE06-D3(BJ)'s values are less sure, since the program warned of the saddle (dispersion reference change)."], "states": [{"state": "the path's start", "is": "a minimum", "energy_eV": -0.41, "lengths_Å": {"H76–N99": 2.68, "Si85–Si52": 4.71, "Si52–H76": 1.49, "Si85–N99": 1.74}, "bonded_neighbours_Å": {"Si52": "H76 1.49, Si59 2.34, Si57 2.35, Si47 2.35", "H76": "Si52 1.49", "Si85": "N99 1.74, C90 1.87, C86 1.87, C94 1.88", "N99": "C100 1.45, C98 1.45, Si85 1.74"}, "loewdin_charges_e": {"Si52": 0.14, "H76": -0.05, "Si85": 1.32, "N99": -0.48, "mean of all atoms": 0.04}, "gap_eV": {"r²SCAN+rVV10": 1.95, "HSE06-D3(BJ)": 2.5}, "dipole_e_Å": 0.1}, {"state": "intermediate 1", "is": "a minimum", "energy_eV": 0.19, "lengths_Å": {"H76–N99": 1.15, "Si85–Si52": 4.15, "Si52–H76": 2.07, "Si85–N99": 1.84}}, {"state": "the saddle", "is": "a saddle", "energy_eV": 1.21, "lengths_Å": {"H76–N99": 1.02, "Si85–Si52": 2.67, "Si52–H76": 2.86, "Si85–N99": 2.24}, "angles_deg": {"Si52–H76–N99": 112, "Si85–N99–H76": 102, "H76–Si52–Si85": 57, "N99–Si85–Si52": 87}, "imaginary_wavenumber_per_cm": 68, "bonded_neighbours_Å": {"Si52": "Si57 2.36, Si59 2.37, Si47 2.46, Si85 2.67", "H76": "N99 1.02", "Si85": "C86 1.88, C94 1.91, C90 1.93, N99 2.24, Si52 2.67", "N99": "H76 1.02, C98 1.47, C100 1.47, Si85 2.24"}, "loewdin_charges_e": {"Si52": -0.13, "H76": 0.31, "Si85": 1.01, "N99": -0.3, "mean of all atoms": 0.04}, "gap_eV": {"r²SCAN+rVV10": 2.03, "HSE06-D3(BJ)": 2.46}, "dipole_e_Å": 0.52}, {"state": "the path's end", "is": "a minimum", "energy_eV": 0.04, "lengths_Å": {"H76–N99": 1.01, "Si85–Si52": 2.4, "Si52–H76": 5.02, "Si85–N99": 4.49}, "bonded_neighbours_Å": {"Si52": "Si57 2.35, Si59 2.35, Si47 2.40, Si85 2.40", "H76": "N99 1.01", "Si85": "C94 1.87, C86 1.87, C90 1.88, Si52 2.40", "N99": "H76 1.01, C98 1.45, C100 1.45"}, "loewdin_charges_e": {"Si52": -0.05, "H76": 0.27, "Si85": 0.97, "N99": -0.39, "mean of all atoms": 0.04}, "gap_eV": {"r²SCAN+rVV10": 2.05, "HSE06-D3(BJ)": 2.48}, "dipole_e_Å": 0.13}, {"state": "the surface after the step", "is": "a minimum", "lengths_Å": {"Si85–Si52": 2.41}, "bonded_neighbours_Å": {"Si52": "Si59 2.35, Si57 2.36, Si47 2.39, Si85 2.41", "Si85": "C94 1.87, C86 1.87, C90 1.88, Si52 2.41"}, "loewdin_charges_e": {"Si52": -0.05, "Si85": 0.97, "mean of all atoms": 0.04}, "gap_eV": {"r²SCAN+rVV10": 2.05, "HSE06-D3(BJ)": 2.48}, "band_edges_from_the_vacuum_eV": {"r²SCAN+rVV10": {"highest_filled": -4.98, "lowest_empty": -2.93}, "HSE06-D3(BJ)": {"highest_filled": -5.23, "lowest_empty": -2.74}}, "dipole_e_Å": 0.22}, {"state": "the leaving gas", "is": "a molecule of C₂H₇N", "lengths_Å": {"H76–N99": 1.01}, "bonded_neighbours_Å": {"H76": "N99 1.01", "N99": "H76 1.01, C98 1.45, C100 1.45"}, "loewdin_charges_e": {"H76": 0.31, "N99": -0.41, "mean of all atoms": 0.04}, "homo_lumo_gap_eV": {"r²SCAN+rVV10": 5.15, "HSE06-D3(BJ)": 5.6}}], "vibrations_at_its_top": {"method": "r²SCAN+rVV10, harmonic, with imaginary wavenumbers written as negative", "moving_atoms": "C5H16NSi2", "zero_point_energy_less_the_reactants_eV": 0.22, "wavenumbers_per_cm": [3408, 3155, 3152, 3148, 3123, 3108, 3100, 3097, 3095, 3090, 3081, 3023, 3019, 3016, 3004, 2995, 1509, 1500, 1493, 1481, 1472, 1463, 1457, 1450, 1447, 1444, 1435, 1432, 1424, 1271, 1266, 1260, 1245, 1216, 1126, 1065, 1023, 988, 894, 866, 828, 819, 770, 738, 704, 686, 620, 591, 445, 419, 379, 364, 339, 330, 318, 295, 287, 273, 266, 241, 224, 208, 180, 175, 139, 130, 128, 104, 71, 51, 43, -73]}, "positions_Å": {"the saddle": "Si47 9.61 8.23 13.18; Si52 9.59 9.55 15.25; Si57 7.68 10.89 14.88; Si59 11.55 10.84 14.88; H76 9.30 7.18 16.83; Si85 9.82 9.54 17.92; C86 11.64 9.14 18.17; H87 12.00 8.33 17.54; H88 12.24 10.02 17.93; H89 11.82 8.88 19.21; C90 9.63 11.45 17.78; H91 10.36 11.85 18.49; H92 8.64 11.74 18.12; H93 9.80 11.94 16.82; C94 8.98 9.52 19.63; H95 7.90 9.72 19.58; H96 9.42 10.35 20.18; H97 9.13 8.62 20.22; C98 10.02 6.43 18.59; N99 9.19 7.39 17.82; C100 7.78 7.22 18.18; H101 11.05 6.50 18.27; H102 9.66 5.41 18.43; H103 9.95 6.67 19.65; H104 7.17 7.91 17.59; H105 7.65 7.44 19.23; H106 7.44 6.20 17.99", "the surface after the step": "Si47 9.61 8.16 13.08; Si52 9.61 9.52 15.05; Si57 7.70 10.89 14.85; Si59 11.53 10.87 14.87; Si85 9.71 8.98 17.39; C86 11.47 8.81 18.00; H87 11.99 7.95 17.59; H88 12.07 9.70 17.81; H89 11.42 8.68 19.09; C90 8.99 10.50 18.21; H91 9.20 10.44 19.28; H92 7.91 10.56 18.09; H93 9.42 11.43 17.84; C94 8.77 7.49 18.03; H95 7.70 7.53 17.79; H96 8.86 7.50 19.12; H97 9.17 6.55 17.67"}, "notes_on_the_results": {"doubts": ["Si52–H76 parted between the path's start and intermediate 1, where no saddle was located, so the saddles given are those of other parts of the step.", "Intermediate 1 lies 0.60 eV above the path's start. No path up to it was converged, so a higher saddle may lie there."]}}, {"sort": "a swap of its NMe₂ for the hydrogen of the face's Si–H", "equation": "Si–H* + SiMe₃(NMe₂) → Si–NMe₂* + SiHMe₃", "reacting_bonds": {"where_the_path's_search_began": "at a SiH bonded to three Si", "bonds_to_form": ["Si52–N99", "Si85–H76"], "bonds_to_break": ["Si52–H76"], "bonds_free_to_break_or_stay": ["Si85–N99"]}, "outcome": "One saddle was found on the path.", "values": [{"quantity": "barrier, from the bound molecule to the highest saddle", "eV": {"r²SCAN+rVV10": 2.27, "HSE06-D3(BJ)": 2.26, "optB88-vdW": 2.28, "rev-vdW-DF2": 2.2, "ωB97M-V": 2.37}, "agreement": "The slab's 5 methods with dispersion span 0.17 eV, or 7% of r²SCAN+rVV10's value."}, {"quantity": "energy of the highest saddle, from the reactants apart", "eV": {"r²SCAN+rVV10": 1.85, "HSE06-D3(BJ)": 1.74, "optB88-vdW": 1.67, "rev-vdW-DF2": 1.76, "ωB97M-V": 1.84}, "agreement": "The slab's 5 methods with dispersion agree on the sign, and span 0.18 eV, or 10% of r²SCAN+rVV10's value."}, {"quantity": "reaction energy with all the products on the surface, from the reactants apart", "eV": {"r²SCAN+rVV10": -0.07, "HSE06-D3(BJ)": -0.23, "optB88-vdW": -0.28, "rev-vdW-DF2": -0.11, "ωB97M-V": -0.17}, "agreement": "The slab's 5 methods with dispersion agree on the sign, and span 0.21 eV, about a value near zero."}, {"quantity": "reaction energy with the by-product in the gas, from the reactants apart", "eV": {"r²SCAN+rVV10": 0.24, "HSE06-D3(BJ)": 0.16, "optB88-vdW": 0.16, "rev-vdW-DF2": 0.2, "ωB97M-V": 0.21}, "agreement": "The slab's 5 methods with dispersion agree on the sign, and span 0.08 eV, or 33% of r²SCAN+rVV10's value."}, {"quantity": "desorption energy of the by-product, which includes the surface's relaxation afterwards, with no barrier searched for", "eV": {"r²SCAN+rVV10": 0.31, "HSE06-D3(BJ)": 0.4, "optB88-vdW": 0.44, "rev-vdW-DF2": 0.31, "ωB97M-V": 0.38}, "agreement": "The slab's 5 methods with dispersion agree on the sign, and span 0.13 eV, or 42% of r²SCAN+rVV10's value."}], "states": [{"state": "the saddle", "is": "a saddle", "energy_eV": 1.85, "lengths_Å": {"Si52–N99": 1.91, "Si85–H76": 1.67, "Si52–H76": 1.99, "Si85–N99": 2.14}, "angles_deg": {"H76–Si52–N99": 70, "Si85–N99–Si52": 101, "Si52–H76–Si85": 118, "N99–Si85–H76": 71}, "imaginary_wavenumber_per_cm": 185, "bonded_neighbours_Å": {"Si52": "N99 1.91, Si57 2.36, Si59 2.41, Si47 2.51", "H76": "Si85 1.67", "Si85": "H76 1.67, C94 1.88, C86 1.91, C90 1.92, N99 2.14", "N99": "C100 1.47, C98 1.48, Si52 1.91, Si85 2.14"}, "loewdin_charges_e": {"Si52": 0.39, "H76": -0.2, "Si85": 1.1, "N99": -0.38, "mean of all atoms": 0.04}, "gap_eV": {"r²SCAN+rVV10": 2.02, "HSE06-D3(BJ)": 2.45}, "dipole_e_Å": 0.28}, {"state": "the path's end", "is": "a minimum", "energy_eV": -0.07, "lengths_Å": {"Si52–N99": 1.74, "Si85–H76": 1.49, "Si52–H76": 5.53, "Si85–N99": 5.37}, "bonded_neighbours_Å": {"Si52": "N99 1.74, Si59 2.36, Si57 2.36, Si47 2.40", "H76": "Si85 1.49", "Si85": "H76 1.49, C90 1.87, C86 1.87, C94 1.87", "N99": "C98 1.45, C100 1.45, Si52 1.74"}, "loewdin_charges_e": {"Si52": 0.5, "H76": -0.14, "Si85": 1.06, "N99": -0.44, "mean of all atoms": 0.04}, "gap_eV": {"r²SCAN+rVV10": 2.03, "HSE06-D3(BJ)": 2.48}, "dipole_e_Å": 0.27}, {"state": "the surface after the step", "is": "a minimum", "lengths_Å": {"Si52–N99": 1.74}, "bonded_neighbours_Å": {"Si52": "N99 1.74, Si59 2.35, Si57 2.36, Si47 2.40", "N99": "C98 1.45, C100 1.45, Si52 1.74"}, "loewdin_charges_e": {"Si52": 0.5, "N99": -0.44, "mean of all atoms": 0.04}, "gap_eV": {"r²SCAN+rVV10": 2.02, "HSE06-D3(BJ)": 2.48}, "band_edges_from_the_vacuum_eV": {"r²SCAN+rVV10": {"highest_filled": -4.98, "lowest_empty": -2.96}, "HSE06-D3(BJ)": {"highest_filled": -5.25, "lowest_empty": -2.77}}, "dipole_e_Å": 0.19}]}], "other_sorts_that_were_searched": [{"sort": "scission of its Si–NMe₂ bond", "equation": "SiMe₃(NMe₂) → SiMe₃* + NMe₂*", "outcome": "The potential ranked it behind those above, so DFT didn't follow it."}], "rates": {"about": "Rates are by transition-state theory, from each named method's energies on r²SCAN+rVV10's structures, with a value for each temperature. The spread is the range of the methods' logarithms. rev-vdW-DF2 and optB88-vdW are close kin, so their agreement shows little. Gases are ideal, with their translation, rigid rotation, symmetry number and spin. Calculated vibrations are r²SCAN+rVV10's harmonic ones, of the whole molecule and of the surface's light atoms that it engages. A small imaginary one counts as real, and any under 50 cm⁻¹ is raised to that. Estimated vibrations come from a rule of ours, which turns a gas's rigid motions into soft vibrations and is fitted to calculated ones, so their prefactors are only typical ones. On 919 calculated states, most of them outside that fit, it misses the free energy's thermal part by 12% on average (about 13-fold in a rate at 280 °C), and by far more with bulky ligands, so it's shifted to match a like calculated state where there is one. Every site is taken to cover 0.2 nm², to match the calculated one, to ignore its neighbours and to trap each molecule that strikes it while it's empty. Desorption follows from that by detailed balance. “At once” marks a constant over kT/h, about 10¹³ s⁻¹, where this theory fails and no spread is given. A reaction's rate is how fast an unreacted site is converted for good, if that were its only reaction. A product can fall back until its by-product leaves, or until a further step uses it up, which is assumed to take a second. Only the time that a site spends unreacted is counted, so a rate can exceed that step's. The rate includes the wait for a molecule, so it can't exceed the collisions, and methods that all reach that limit may still differ on the barrier. Tunnelling, other conformers and a weakly bound molecule's free gliding are left out, so the spread isn't the whole error. These are single steps on an ideal face, and not rates of growth.", "celsius": [150, 250, 350, 450], "gas_pressure_Pa": 10, "log10_collisions_with_a_site_per_second": [4.4, 4.3, 4.3, 4.3], "the_whole_molecule": {"vibrations": "calculated", "entropy_of_adsorption_J_per_mol_K_at_250_C_and_1_bar": -166, "desorption": {"log10_rate_constant_per_second": {"r²SCAN+rVV10": ["at once", "at once", "at once", "at once"], "rev-vdW-DF2": [12.8, "at once", "at once", "at once"], "optB88-vdW": [10.9, 12.0, 12.8, "at once"], "HSE06-D3(BJ)": [11.7, 12.7, "at once", "at once"], "ωB97M-V": [11.8, 12.8, "at once", "at once"]}}, "log10_share_of_sites_taken_if_it_did_not_react": {"r²SCAN+rVV10": [-8.6, -9.4, -9.9, -10.3], "rev-vdW-DF2": [-8.5, -9.3, -9.8, -10.2], "optB88-vdW": [-6.5, -7.7, -8.5, -9.0], "HSE06-D3(BJ)": [-7.4, -8.4, -9.1, -9.5], "ωB97M-V": [-7.4, -8.4, -9.1, -9.6], "spread": [2.1, 1.7, 1.4, 1.3]}}, "reactions": [{"equation": "Si–H* + SiMe₃(NMe₂) → Si–SiMe₃* + HNMe₂", "vibrations": "calculated", "over_its_transition_state_from_the_bound_molecule": {"log10_prefactor_per_second_at_250_C": 10.1, "arrhenius_activation_energy_eV_at_250_C": {"r²SCAN+rVV10": 1.79, "rev-vdW-DF2": 1.72, "optB88-vdW": 1.8, "HSE06-D3(BJ)": 1.72, "ωB97M-V": 1.92}, "log10_rate_constant_per_second": {"r²SCAN+rVV10": [-11.2, -7.1, -4.4, -2.4], "rev-vdW-DF2": [-10.4, -6.5, -3.8, -1.9], "optB88-vdW": [-11.4, -7.3, -4.5, -2.5], "HSE06-D3(BJ)": [-10.4, -6.5, -3.8, -1.9], "ωB97M-V": [-12.7, -8.4, -5.4, -3.3], "spread": [2.3, 1.9, 1.6, 1.4]}}, "log10_reverse_rate_constant_per_second": {"r²SCAN+rVV10": [-4.5, -1.7, 0.2, 1.5], "rev-vdW-DF2": [-4.0, -1.3, 0.5, 1.8], "optB88-vdW": [-4.6, -1.9, 0.0, 1.4], "HSE06-D3(BJ)": [-5.5, -2.5, -0.5, 0.9], "ωB97M-V": [-5.2, -2.3, -0.3, 1.1], "spread": [1.5, 1.2, 1.0, 0.9]}, "desorption_of_its_by_product": {"log10_rate_constant_per_second": {"r²SCAN+rVV10": [12.7, "at once", "at once", "at once"], "rev-vdW-DF2": [12.8, "at once", "at once", "at once"], "optB88-vdW": [11.5, 12.2, 12.7, 13.0], "HSE06-D3(BJ)": [12.4, 13.0, "at once", "at once"], "ωB97M-V": [12.3, 12.9, "at once", "at once"], "spread": [1.3, null, null, null]}}, "log10_chance_that_a_colliding_molecule_reacts_before_it_leaves": {"r²SCAN+rVV10": [-24.2, -20.9, -18.6, -16.9], "rev-vdW-DF2": [-23.3, -20.1, -17.9, -16.4], "optB88-vdW": [-22.3, -19.3, -17.3, -15.8], "HSE06-D3(BJ)": [-22.1, -19.2, -17.2, -15.7], "ωB97M-V": [-24.5, -21.1, -18.8, -17.1], "spread": [2.4, 1.9, 1.6, 1.4]}, "log10_rate_per_site_per_second_if_it_were_the_only_reaction": {"r²SCAN+rVV10": [-19.8, -16.5, -14.3, -12.7], "rev-vdW-DF2": [-18.9, -15.8, -13.7, -12.1], "optB88-vdW": [-17.9, -15.0, -13.0, -11.5], "HSE06-D3(BJ)": [-17.8, -14.9, -12.9, -11.4], "ωB97M-V": [-20.1, -16.8, -14.5, -12.8], "spread": [2.3, 1.9, 1.6, 1.4]}}, {"equation": "Si–H* + SiMe₃(NMe₂) → Si–NMe₂* + SiHMe₃", "vibrations": "calculated and estimated", "over_its_transition_state_from_the_bound_molecule": {"log10_prefactor_per_second_at_250_C": 10.1, "log10_rate_constant_per_second": {"r²SCAN+rVV10": [-18.2, -12.8, -9.1, -6.5], "rev-vdW-DF2": [-17.3, -12.1, -8.5, -5.9], "optB88-vdW": [-18.2, -12.8, -9.1, -6.5], "HSE06-D3(BJ)": [-18.1, -12.7, -9.0, -6.4], "ωB97M-V": [-19.3, -13.7, -9.9, -7.1], "spread": [2.0, 1.6, 1.4, 1.2]}}, "log10_rate_per_site_per_second_if_it_were_the_only_reaction": {"r²SCAN+rVV10": [-26.8, -22.2, -19.0, -16.7], "rev-vdW-DF2": [-25.8, -21.3, -18.3, -16.1], "optB88-vdW": [-24.7, -20.5, -17.6, -15.5], "HSE06-D3(BJ)": [-25.4, -21.1, -18.1, -15.9], "ωB97M-V": [-26.7, -22.1, -19.0, -16.7], "spread": [2.1, 1.7, 1.4, 1.2]}}]}, "run_times": ["placing of the adsorbate's starts, by geometry alone: 4 s on 4 vCPUs (AMD EPYC).", "relaxations with a learned potential, and not DFT, 2 runs (106 atoms): 2 to 40 s each on one shared H100.", "anneals by molecular dynamics, and relaxations with a learned potential, and not DFT, 3 runs (92 to 106 atoms): 42 to 61 s each on one shared H100.", "search for poses with the learned potential PET-MAD-S 1.6.0 and D3 (106 atoms): 1,318 s on 16 vCPUs (AMD EPYC).", "r²SCAN+rVV10 relaxation, with the learned potential PET-MAD choosing the steps, 12 runs (84 to 106 atoms): 35 to 220 s each on 16 vCPUs (AMD EPYC, Intel Xeon).", "r²SCAN+rVV10 single point, with a search for lower electronic states, 14 runs (84 to 106 atoms): 56 to 329 s each on 16 vCPUs (AMD EPYC, Intel Xeon).", "r²SCAN+rVV10 relaxation of a molecule in the DFT code, with the learned potential PET-MAD choosing the steps, 3 runs (10 to 22 atoms): 38 to 61 s each on 8 vCPUs (AMD EPYC, Intel Xeon).", "r²SCAN+rVV10 single point of a molecule in the DFT code, with a search for lower electronic states, 3 runs (10 to 22 atoms): 36 to 86 s each on 8 vCPUs (AMD EPYC, Intel Xeon).", "search for the step's paths with the learned potential PET-MAD and D3(BJ), 3 runs (106 atoms): 2,596 to 3,220 s each on 16 vCPUs (AMD EPYC, Intel Xeon).", "first guesses at the step's saddles with the learned potential PET-MAD and D3(BJ), 3 runs (106 atoms): 212 to 724 s each on 16 vCPUs (AMD EPYC, Intel Xeon).", "searches for saddles and their ends with a learned potential, and not DFT, 9 runs (106 atoms): 2 to 222 s each on one shared H100.", "turning groups about their bonds, with no energies, 3 runs: 2 to 3 s each on 4 vCPUs (AMD EPYC, Intel Xeon).", "checks of the proposed structures with the learned potential PET-MAD and D3(BJ), 3 runs (106 atoms): 78 to 137 s each on 8 vCPUs (AMD EPYC, Intel Xeon).", "r²SCAN+rVV10 search for saddles and their ends in the DFT code, with the learned potential PET-MAD choosing the steps, 2 runs (106 atoms): 356 to 452 s each on 32 vCPUs (AMD EPYC).", "rev-vdW-DF2 single point of a molecule in the DFT code, with a search for lower electronic states, 3 runs (10 to 22 atoms): 27 to 57 s each on 8 vCPUs (AMD EPYC, Intel Xeon).", "optB88-vdW single point of a molecule in the DFT code, with a search for lower electronic states, 3 runs (10 to 22 atoms): 24 to 54 s each on 8 vCPUs (AMD EPYC, Intel Xeon).", "HSE06-D3(BJ) single point of a molecule in the DFT code, with a search for lower electronic states (22 atoms): 15 s on one H200.", "ωB97M-V single point of a molecule in the DFT code, with a search for lower electronic states (22 atoms): 21 s on one H200.", "HSE06-D3(BJ) single point of a molecule in the DFT code, with a search for lower electronic states, 2 runs (10 to 14 atoms): 49 to 72 s each on 8 vCPUs (Intel Xeon).", "ωB97M-V single point of a molecule in the DFT code, with a search for lower electronic states, 2 runs (10 to 14 atoms): 122 to 195 s each on 8 vCPUs (Intel Xeon).", "rev-vdW-DF2 single point, with a search for lower electronic states, 2 runs (84 to 106 atoms): 56 to 105 s each on 16 vCPUs (AMD EPYC, Intel Xeon).", "optB88-vdW single point, with a search for lower electronic states, 2 runs (84 to 106 atoms): 69 to 136 s each on 16 vCPUs (AMD EPYC, Intel Xeon).", "HSE06-D3(BJ) single point, with a search for lower electronic states, 2 runs (84 to 106 atoms): 251 to 397 s each on 16 vCPUs (AMD EPYC, Intel Xeon).", "ωB97M-V single point, with a search for lower electronic states, 2 runs (84 to 106 atoms): 1,468 to 1,958 s each on 16 vCPUs (AMD EPYC, Intel Xeon).", "rev-vdW-DF2 single points on 4 structures in the DFT code, with a search for lower electronic states, 2 runs (106 atoms): 230 to 469 s each on 16 vCPUs (AMD EPYC, Intel Xeon).", "optB88-vdW single points on 4 structures in the DFT code, with a search for lower electronic states, 2 runs (106 atoms): 306 to 522 s each on 16 vCPUs (Intel Xeon).", "HSE06-D3(BJ) single points on 4 structures in the DFT code, with a search for lower electronic states, 2 runs (106 atoms): 2,428 to 2,604 s each on 16 vCPUs (Intel Xeon).", "ωB97M-V single points on 4 structures in the DFT code, with a search for lower electronic states, 2 runs (106 atoms): 13,603 to 14,286 s each on 16 vCPUs (Intel Xeon).", "r²SCAN+rVV10 force constants by finite differences in the DFT code, 8 runs (84 to 106 atoms): 105 to 2,770 s each on 16 vCPUs (AMD EPYC, Intel Xeon).", "r²SCAN+rVV10 force constants by finite differences in the DFT code, 2 runs (10 to 22 atoms): 1,002 to 1,055 s each on 8 vCPUs (AMD EPYC, Intel Xeon).", "single points of a molecule or a capped cluster in HSE06-D3(BJ), ωB97M-V, r²SCAN+rVV10, in a triple-zeta basis, in the DFT code, 7 runs (10 to 36 atoms): 22 to 212 s each on 8 vCPUs (Intel Xeon).", "CCSD(T) of a molecule or a capped cluster in a triple-zeta basis, with MP2 in a quadruple-zeta one, in the DFT code, 2 runs (10 to 14 atoms): 65 to 204 s each on 8 vCPUs (Intel Xeon).", "CCSD(T) of a molecule or a capped cluster in a triple-zeta basis, with MP2 in a quadruple-zeta one, in the DFT code, 2 runs (22 to 26 atoms): 98 to 202 s each on 16 vCPUs (AMD EPYC).", "CCSD(T) of a molecule or a capped cluster in a triple-zeta basis, with MP2 in a quadruple-zeta one, in the DFT code, 3 runs (36 atoms): 240 to 667 s each on 32 vCPUs (AMD EPYC, Intel Xeon)."]}